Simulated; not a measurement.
{"formula": "Mn2Rh5SiB2", "space_group": "P4/mbm", "property": "electric field gradients and quadrupole couplings", "method": {"name": "r²SCAN", "program": "dft", "known_error": "In our tests on 74 crystals, none a known magnet or with a U, 83 quadrupole couplings lay typically 10% from the measured ones, but small ones can be far off, and in four salts with nearly degenerate d orbitals Fe's Mössbauer splittings were mostly 1.6 to 3 times too large."}, "notes": ["The gradients are for atoms at rest. Vzz is the tensor's principal value of largest size. A coupling is the size of eQVzz/h, for the isotope's tabulated quadrupole moment Q (Stone, IAEA, INDC(NDS)-0833, 2021). A site's number counts its element's sites in the structure's order.", "The gradients are those of the magnetic state, whose order, uneven filling of the orbitals or slight distortion can give a site a gradient or an asymmetry that the structure's symmetry forbids. Where it makes a site's atoms differ, the largest is given. An NQR line leaves out the hyperfine field of that order, which would split it.", "The remaining notes are on the crystal's structure and ground state.", "r²SCAN can give a metal moments that are too large, or that the real one lacks, and can choose the wrong order."], "caution": "Some of these results are doubtful; see the notes after them.", "values": {"sites": {"Mn": {"Vzz_1e21_V_per_m2": -2.13, "asymmetry": 0.6, "isotope": "55Mn", "quadrupole_coupling_size_MHz": 17.0, "highest_NQR_line_MHz": 4.8}, "Rh1": {"Vzz_1e21_V_per_m2": -1.49, "asymmetry": 0.42}, "Rh2": {"Vzz_1e21_V_per_m2": -2.14, "asymmetry": 0.39}, "Si": {"Vzz_1e21_V_per_m2": 3.21, "asymmetry": 0.0}, "B": {"Vzz_1e21_V_per_m2": 0.12, "asymmetry": 0.99, "isotope": "11B", "quadrupole_coupling_size_MHz": 0.119, "highest_NQR_line_MHz": 0.069}}}, "structure": {"cell": {"a": 9.231, "c": 2.864}, "sites": [["Mn", "4g", 0.1756, 0.6756, 0], ["Rh", "2c", 0, 0.5, 0.5], ["Rh", "8j", 0.0711, 0.2088, 0.5], ["Si", "2a", 0, 0, 0], ["B", "4g", 0.3738, 0.8738, 0]], "relaxed_in": "r²SCAN", "starting_structure": "a guess, made by putting other elements into another crystal's structure, and relaxing or resizing it with learned potentials"}, "ground_state": {"method": "r²SCAN", "program": "dft", "energy_above_hull_meV_per_atom": 0, "magnetic_order": "antiferromagnetic"}, "notes_on_the_results": {"notes": ["By Löwdin's projections, B's p orbital along the axis of Vzz holds 0.89 electrons, and the two across it 0.86 each on average. These counts move charge from anions to cations, so they compare only between sites with like neighbours, and to about 0.03 electron. In our tests an imbalance of under 0.2 electron followed the gradient poorly.", "At Mn, Rh1, Rh2 and Si, a coarser mesh of k-points may change the gradient by up to a quarter, or by 0.04 × 10²¹ V/m² where it is small.", "Where the asymmetry is near 1, Vzz's sign and axis say little."]}, "run_times": {"this_property": ["r²SCAN single point with electric field gradients, 2 runs (40 atoms, spin-polarised): 2.7 min (175 k-points) and 3.0 min (192 k-points) on 16 vCPUs (Intel Xeon).", "r²SCAN single point (40 atoms, 180 k-points, spin-polarised): 3.2 min on 16 vCPUs (Intel Xeon).", "Together these used 2.4 vCPU-hours."]}}